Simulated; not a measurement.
{"formula": "Ba2Sr5Bi3O2", "space_group": "I4/mmm", "property": "magnetic ground state among collinear orders", "method": {"name": "r²SCAN+rVV10", "program": "dft", "known_error": "On metals with no moment on V to Ni or in an f shell in our tests, it told rightly whether a magnet has a net moment or is an antiferromagnet in 4 of 7, gave moments to 7 of 18 that have no magnetic order, and made weak magnets' moments several times too large. Its competing phases and elements may have used any of our builds. Put on one zero, their energies agreed within 0.13 meV per atom in nine of ten, but about one magnetic run in fifty ended in another state."}, "notes": ["The moments are spins alone, and a site's is that within a sphere whose radius is about 0.4 of its atom's shortest bond.", "The values with spin–orbit coupling rest on a further run, with no atom moved and the spins started along c. All the others leave it out.", "The polarisation is averaged over about 0.1 eV."], "caution": "Some of these results are doubtful; see the notes after them.", "values": {"magnetic_order": "ferromagnetic", "kind_of_order_is_decided_in_this_method": false, "net_moment_μB_per_formula_unit": 0.81, "magnetisation_T": 0.025, "site_moments_μB": {"Ba": 0.1}, "spin_polarisation_at_fermi_level_percent": 69, "with_spin_orbit": {"net_spin_moment_μB_per_formula_unit": 0.74}, "without_it_on_the_same_k_points": {"net_spin_moment_μB_per_formula_unit": 0.73}, "list_of_orders": [{"order": "parallel spins", "energy_meV_per_magnetic_atom": 0}, {"order": "no moments", "energy_meV_per_magnetic_atom": 22}]}, "structure": {"cell": {"a": 5.07, "c": 29.124}, "sites": [["Ba", "4e", 0, 0, 0.2035], ["Sr", "2a", 0, 0, 0], ["Sr", "8g", 0, 0.5, 0.0933], ["Bi", "2b", 0, 0, 0.5], ["Bi", "4e", 0, 0, 0.3273], ["O", "4e", 0, 0, 0.0846]], "relaxed_in": "r²SCAN+rVV10", "starting_structure": "a calculated one from the Alexandria database"}, "ground_state": {"method": "r²SCAN+rVV10", "program": "dft", "energy_above_hull_meV_per_atom": 32}, "notes_on_the_results": {"notes": ["By their coarse meshes of k-points, the list's energies can be several meV off.", "The magnetic order is undecided, since no order with opposed spins was tried. The values are for parallel spins. DFT often gives a metal weak moments that the real one lacks, so this one's may not be real.", "This is the lowest state found from two collinear starts. The list's distances and energies, per Ba, are from rougher runs with fewer k-points, on the structure relaxed from parallel spins. With the two compared states relaxed and with the full k-points, the best other state lies 9.6 meV per Ba higher. Most of the moment lies outside the spheres of the atoms that count as magnetic, so these energies aren't couplings between those atoms' spins."]}}